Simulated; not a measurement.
{"what": "Modifying a surface, as before an etch: added H, on Si(111), with one H on each top Si atom", "coverage": "4 H atoms in the cell, which is 3.5 per nm², or 4/9 for each (1×1) cell of the unreconstructed face", "series": "The coverage changes, through 2, 4, 6, 8 and 12 in the cell.", "method": "Plane-wave PAW DFT in our DFT code, with a smooth cutoff centred on 570 eV, a Γ-centred 3×3 mesh, a dipole correction, and Gaussian smearing of 0.02 eV, extrapolated to zero. Slabs and gases were relaxed in r²SCAN+rVV10. RPBE, rev-vdW-DF2 and HSE06 are single points on the r²SCAN+rVV10 structures and lattice, and of those only rev-vdW-DF2 has dispersion. The cell keeps the untreated lattice, so a modified layer can be strained. Energies have no zero-point, thermal or spin–orbit terms, and none is a barrier. Each slab's energy had a search for lower electronic states, spin-polarised ones included (a lighter one in HSE06). Each gas is the lowest of a few shapes, in each functional's own lowest spin, which needn't be the measured ground state.", "starting_surface": "H₁₈Si₅₄, over 115.2 Å². The slab was cut from the bulk crystal, with 3 bilayers and an H-capped back. The lowest bilayer and its H are held.", "search": "Basin hopping with short anneals, on the learned potentials PET-MAD-XS and PET-MAD-S (1.6), which have no spin, tried 3,560 structures, with the added atoms on the surface, in its bonds and beneath it. From the lowest, 200 more were tried on another learned potential. The lowest structures on like materials and at a neighbouring coverage (after a further search) were also tried here, first on a learned potential. The structure shown was missed by this coverage's own search, and found by a further search from a neighbouring coverage's lowest. The surface's own atoms could move, but none was added or lost. A structure didn't count if a molecule had come off (but for a hydride that hydrogen bonds hold), if two like added atoms had bonded, if one lay among the held atoms, or if it stood over 6 Å above the starting top. DFT calculated 18 of them and relaxed 10, with PET-MAD-S choosing the optimiser's steps. The lowest in this cell needn't be the real surface's form, nor one that it can reach.", "known_errors": "This kind's check against measurements passed for structures, and missed for energies and levels. In r²SCAN+rVV10, 25 bond lengths of adatoms on metals, Si and Ge were off by a mean 1.3% (0.03 Å), and the commonest site was right in all 30 layers, though for I on Ni(100) the lowest structure was a rebuilt one, and not the measured overlayer. It overbound H, O, Cl and I on metals by a mean 12% of the bond to the free atom (0.41 eV in 14 cases, against a mark of 8%), and by 28% in the four with a halogen. On those 14, rev-vdW-DF2 erred by 12% and RPBE by 5%. They take the lowest calculated coverage, which can be below the measured one. In r²SCAN+rVV10, eight changes of a work function, ionisation energy or electron affinity were off by a mean 38% (0.51 eV, against a mark of 25%), and 11 of 12 measured signs were right. The largest error was 87% (2.6 eV), for O on diamond, where the search found a rebuilt layer that the real surface needn't have. No binding energy was checked on a semiconductor. Against nine measured enthalpies of reactions among main-group gases, the bare electronic energies were off by a mean 2% (0.16 eV) in r²SCAN+rVV10, 8% in RPBE, 5% in rev-vdW-DF2 and 2% in HSE06. Against four of tungsten's fluorides, which also lack spin–orbit coupling, r²SCAN+rVV10 overbound by a mean 7% (0.9 eV). Removal energies haven't been checked against measurements, and aren't etch rates. They can jump by several eV between coverages, with how well the hole heals. Of about 1,600 whose remaining atoms another calculation also reached, a fifth were over 10% lower with the rest in its lowest known form. RPBE's removal energies can be far below the others'. In one test each on Si, TiN and HfO₂, relaxing the slabs in RPBE at its own volume raised them by 1, 5 and 19% (up to 0.65 eV), which closed under a fifth of that difference. A second search, twice as hard and from another seed, ended over 0.05 eV a cell above or below the first in 3 of 78 plain overlayers, and in 33 of 76 rebuilt layers. Those 33 differed by a median 3% of the mean reaction energy (0.04 eV), and four by over 10%. On the same structures and one k-point, VASP differed from our DFT code by a mean 0.7% in both 173 reaction energies (0.01 eV) and 100 removal energies (0.03 eV). Lower structures can still have been missed. A rebuilt layer's shift of levels depends on the structure that its search ended in, which all the methods share. In 76 such layers a second search moved it by a mean 22% (0.24 eV) in r²SCAN+rVV10, and by up to 2 eV, with a change of sign. It moved 78 plain overlayers' shifts by a mean 4%, and seven of those by 0.05 to 0.5 eV.", "lowest_structure_in_r²SCAN+rVV10": "Back bonds broken in the cell: 3. Added atoms that lie beneath a neighbour: 0. Atoms other than H, N, O, S and halogens that lie over 1.2 Å from the starting places that they best match: 1 Si (up to 4.5 Å; 1 lifted by over 1.5 Å, and at most 2.4). New bonds among the surface's own atoms: 1 Si–Si.", "reaction_energies_eV (negative is downhill)": [{"reaction": "1/2 H₂(g) → H(surface)", "mean_from_the_starting_surface": {"r²SCAN+rVV10": 0.18, "RPBE": 0.25, "rev-vdW-DF2": 0.19, "HSE06": 0.17}, "methods_on_its_sign": "they agree", "mean_from_2_to_4_in_the_cell": {"r²SCAN+rVV10": 0.06, "RPBE": 0.16, "rev-vdW-DF2": 0.09, "HSE06": 0.04}}, {"reaction": "H(g) → H(surface)", "mean_from_the_starting_surface": {"r²SCAN+rVV10": -2.16, "RPBE": -2.04, "rev-vdW-DF2": -2.24, "HSE06": -2.09}, "methods_on_its_sign": "they agree"}], "taking_off_an_atom": {"about": "The energy to take one atom of the surface into the gas, alone or with ligands from within 5 Å. PET-MAD-S ranked up to 12 unlike atoms that have enough within that reach, mostly with only their own and the nearest others, and DFT relaxed what the easiest of those left behind. That had no further search, so each value is an upper bound on its reaction's energy in this cell. A lone atom was taken from a modified site. Bonds and moves are net changes, since a like atom can drop into the hole. Only these products were tried.", "from_this_surface": [{"leaves_as": "SiH₃(g)", "its_unpaired_electrons_in_r²SCAN+rVV10": 1, "energy_eV": {"r²SCAN+rVV10": 2.66, "RPBE": 2.22, "rev-vdW-DF2": 2.69, "HSE06": 2.59}, "methods_on_the_sign": "they agree", "bonds_cut": {"Si–Si": 1, "Si–H": 2}, "net_bonds_gained_by_the_rest": {"Si–H": 1}, "its_ligands": "It had 3 of its 3 ligands, but by the net change it left 1 of those behind, and took 1 from other atoms.", "atoms_tried": 12, "largest_move_of_the_rest_Å": 1.94}, {"leaves_as": "SiH₂(g)", "its_unpaired_electrons_in_r²SCAN+rVV10": 0, "energy_eV": {"r²SCAN+rVV10": 3.01, "RPBE": 2.46, "rev-vdW-DF2": 2.77, "HSE06": 2.74}, "methods_on_the_sign": "they agree", "bonds_cut": {"Si–Si": 1, "Si–H": 1}, "net_bonds_gained_by_the_rest": {"Si–H": 1}, "its_ligands": "It had 2 of its 2 ligands already.", "atoms_tried": 12, "largest_move_of_the_rest_Å": 1.94}, {"leaves_as": "SiH₄(g)", "its_unpaired_electrons_in_r²SCAN+rVV10": 0, "energy_eV": {"r²SCAN+rVV10": 2.06, "RPBE": 1.35, "rev-vdW-DF2": 1.81, "HSE06": 1.92}, "methods_on_the_sign": "they agree", "bonds_cut": {"Si–Si": 1, "Si–H": 1}, "its_ligands": "It had 3 of its 4 ligands, and took 1 from other atoms.", "atoms_tried": 12, "largest_move_of_the_rest_Å": 0.44, "with_the_rest_in_its_lowest_known_form": {"about": "Another calculation reached a lower structure of the remaining atoms, by taking SiH₂ off the surface with added H (2 in the cell). Getting there from this one may take several hops, which weren't calculated.", "energy_eV": {"r²SCAN+rVV10": 1.73, "RPBE": 1.01, "rev-vdW-DF2": 1.48, "HSE06": 1.66}}}], "from_the_starting_surface": [{"leaves_as": "SiH(g)", "its_unpaired_electrons_in_r²SCAN+rVV10": 1, "energy_eV": {"r²SCAN+rVV10": 6.97, "RPBE": 5.94, "rev-vdW-DF2": 6.39, "HSE06": 6.96}, "methods_on_the_sign": "they agree", "bonds_cut": {"Si–Si": 3}, "its_ligands": "It had 1 of its 1 ligand already.", "atoms_tried": 2, "largest_move_of_the_rest_Å": 0.11, "doubts": ["Some of these results are doubtful; see the notes after them."], "notes_on_the_results": {"doubts": ["It has little or no gap in r²SCAN+rVV10, and the mesh was chosen for a slab with one."]}}]}, "the_modified_layer": {"about": "All in r²SCAN+rVV10, as means over each group. For the surface's own atoms, two numbers are the values before and after the modification. Bonds are judged by distance. A back bond joins two of the starting surface's atoms, other than H and terminal groups, and counts as broken once it's 25% longer or another atom has gone into it. ICOHP (more negative for a stronger covalent bond, and not a bond energy) and the bond order ICOBI come from our DFT code's own, still provisional projection, and compare only between bonds of the same elements. Bader's charges are left out where their basins are in doubt. Löwdin's depend on the projection, and show only trends.", "added_atoms": [{"atoms": "4 H, bonded to 1 Si", "height_over_those_Å": 0.58, "Bader_charge_e": -0.66, "Löwdin_charge_e": -0.06, "H–Si": {"length_Å": 1.475, "ICOHP_eV": -6.18, "ICOBI": 0.92}}], "lowest_and_highest_added_atom_over_the_starting_top_Å": [-1.66, 1.38], "mean_distance_to_the_nearest_like_added_atom_Å": {"H": 2.43}, "the_surface's_atoms": [{"atoms": "3 Si, bonded to 1 H of the added atoms", "rise_Å": 0.0, "Bader_charge_e": [-0.01, 0.69], "change_of_Löwdin_charge_e": 0.11, "back_bonds_an_atom": {"before": 4.0, "kept": 3.0, "broken": 1.0}, "kept_back_bonds": {"to": "Si", "length_Å": [2.348, 2.332], "ICOHP_eV": [-5.55, -5.66], "ICOBI": [0.938, 0.949]}}, {"atoms": "1 lifted Si, bonded to 1 H of the added atoms", "rise_Å": 2.36, "Bader_charge_e": [0.67, 2.07], "change_of_Löwdin_charge_e": 0.25, "back_bonds_an_atom": {"before": 3.0, "kept": 0.0, "broken": 3.0, "new": {"Si": 1.0}}}], "broken_back_bonds_in_the_cell": 3}, "levels_eV": {"about": "The edges are the highest filled and lowest empty levels on the mesh, from the vacuum over the top face. The whole slab's are often states of its untreated back, so the upper half's take only levels with a third or more of their weight above about the starting slab's middle, and can jump by 1 eV or more as a level crosses that share. They are a thin slab's, which may be surface states, and aren't the bulk's ionisation energy or electron affinity.", "edges": {"r²SCAN+rVV10": {"before": {"whole_slab": [-4.92, -3.63], "upper_half": [-4.92, -3.63]}, "after": {"whole_slab": [-4.95, -3.58], "upper_half": [-4.95, -3.58]}}, "HSE06": {"before": {"whole_slab": [-5.15, -3.44], "upper_half": [-5.15, -3.44]}, "after": {"whole_slab": [-5.2, -3.4], "upper_half": [-5.2, -3.4]}}}, "rise_of_the_vacuum_level_over_the_held_atoms'_potential": {"r²SCAN+rVV10": 0.0, "RPBE": 0.01, "rev-vdW-DF2": 0.0, "HSE06": 0.02}}, "other_structures": {"others_that_r²SCAN+rVV10_relaxed_to_within_0.01_to_0.2_eV_a_cell": 0, "some_with_other_sites_or_bonds (which needn't be the next lowest)": [{"r²SCAN+rVV10_energy_above_this_one_eV_a_cell": 0.31, "added_atoms": "4 H bonded to 1 Si. Broken bonds of the surface's own: 2."}]}, "structure": {"about": "Relaxed in r²SCAN+rVV10, in Cartesian Å, and without its 36 deepest atoms.", "cell": [[11.531, 0.0, 0.0], [-5.766, 9.986, 0.0], [0.0, 0.0, 30.0]], "added": ["H 0.62 0.60 13.40", "H -1.06 8.30 10.38", "H -2.81 8.26 10.38", "H -1.90 6.76 10.36"], "others": ["H 2.17 2.45 13.44", "H 2.99 0.18 13.36", "Si 1.92 1.09 12.89", "H 1.97 7.77 12.04", "H 0.02 4.39 12.04", "H 5.80 1.16 12.03", "H 7.67 4.40 12.03", "H 5.71 7.77 12.03", "H 3.85 4.44 12.03", "H 9.60 1.11 12.02", "Si 1.91 1.14 10.55", "Si 1.95 7.76 10.54", "Si 0.02 4.40 10.54", "Si 5.79 1.15 10.54", "Si 7.67 4.41 10.54", "Si 5.72 7.77 10.54", "Si 3.84 4.44 10.53", "Si 9.61 1.11 10.53", "Si 0.11 8.95 9.77", "Si 1.92 5.55 9.77", "Si 5.77 5.55 9.77", "Si -1.92 5.42 9.77", "Si 3.84 2.22 9.77", "Si -3.96 8.94 9.76", "Si 0.00 2.21 9.76", "Si 3.83 8.88 9.76", "Si 7.69 2.23 9.75", "Si 0.00 8.88 7.43", "Si -1.92 5.55 7.42", "Si 1.92 5.55 7.42", "Si -3.84 8.87 7.42", "Si 5.77 5.55 7.42", "Si 3.84 2.22 7.42", "Si 0.00 2.22 7.41", "Si 3.84 8.88 7.41", "Si 7.69 2.22 7.41"]}, "run_times": ["r²SCAN+rVV10 relaxation of the starting surface in our DFT code, with other functionals' single points (72 atoms): 305 s on 16 vCPUs (AMD EPYC).", "r²SCAN+rVV10 relaxations of a gas in our DFT code, with other functionals' single points, 6 runs (1 to 5 atoms): 29 to 682 s each on 8 vCPUs (AMD EPYC).", "relaxations with the treatment undone, on the learned potential PET-MAD-S (1.6): 26 s on 16 vCPUs (AMD EPYC 9755).", "r²SCAN+rVV10 relaxations of the surfaces that products leave behind, in our DFT code, with other functionals' single points, 3 runs (70 to 72 atoms): 934 to 3,151 s each on 16 vCPUs (AMD EPYC, Intel Xeon).", "HSE06 single points in our DFT code, from r²SCAN+rVV10's states (70 atoms): 48 s on one H200.", "a look for atoms to remove, on the learned potential PET-MAD-S (1.6): 21 s on 16 vCPUs (Intel Xeon).", "basin hopping on the learned potentials PET-MAD-XS and PET-MAD-S (1.6), 3 runs (76 atoms): 578 to 1,442 s each on 16 vCPUs (AMD EPYC, Intel Xeon).", "random changes to structures, with no calculation: 5 s on 4 vCPUs (Intel Xeon).", "relaxations with a learned potential, and not DFT, 3 runs (76 atoms): 1 to 18 s each on one shared H100.", "r²SCAN+rVV10 relaxations of a coverage's candidates in our DFT code, with other functionals' single points, 3 runs (76 atoms): 359 to 1,334 s each on 16 vCPUs (AMD EPYC, AMD EPYC 9755).", "HSE06 single points in our DFT code, from r²SCAN+rVV10's states, 2 runs (72 to 76 atoms): 30 to 71 s each on one H100."]}